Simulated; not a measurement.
{"step": "Ir(EtCp)* → Ir* + (EtCp)*", "abbreviations": {"EtCp": "ethylcyclopentadienyl, C7H9"}, "face": "IrAl(110)", "about": "Part of a network of reactions for the thermal atomic layer deposition of IrAl on itself. The slab was cut from the crystal at rev-vdW-DF2's lattice (a = 3.006 Å), and is 6.5 Å thick, with its lowest 50% of atoms held and Al and Ir outermost. In rev-vdW-DF2 it had the lowest surface energy, by only 1 to 3%, of 8 endings of 5 low-index faces that aren't polar, each in its smallest cell, at chemical potentials midway between those of the film's equilibria with its two neighbouring solids. In rev-vdW-DF2's tests of this slab with Cl, CO and an adatom, a finer k-mesh than the energies' moved an energy of adsorption by up to 0.04 eV (2.2%), a wider cell (where the site was the same) by 0.02 eV (1.0%), and more held layers by 0.08 eV (4.1%), where the percentages are of those energies' mean size.", "method": "Plane-wave PAW DFT in our DFT code. rev-vdW-DF2 made the structures and vibrations, from starts that learned potentials proposed, and r²SCAN+rVV10, optB88-vdW and RPBE are single points on those structures. optB88-vdW is close kin to rev-vdW-DF2, so their agreement shows little, and RPBE has no dispersion, so it binds large fragments too weakly. A star marks what is adsorbed. Each fragment is alone in its cell on a clean face, where a film that grows is crowded and rough. Energies are electronic, with no zero-point energy unless they say so. The slab is Al32Ir32, with its lowest 32 atoms held, in a cell of 1.02 nm² by 25 Å, with a dipole correction. Its k-mesh is 2×2 shifted for structures and 3×3 for energies, which are extrapolated from a Gaussian smearing of 0.2 eV. Each energy had a search for lower electronic states. rev-vdW-DF2's also tested for a magnet, and the other methods have spin only where it found one. Wavenumbers are with the slab held still, so by the reduced mass the stretch of a bond to one of its atoms is too low, by up to about half where that atom is much the lighter. Reactants and products are each at their lowest found, and apart, from runs that aren't among those timed here. Atoms count as bonded within 1.22 times the sum of their covalent radii plus 0.1 Å, and hollows of different stacking aren't told apart.", "search": "The learned potential PET-MAD began 64 scans, and refined the lowest. Another learned potential climbed from 32 copies of the lowest tops. DFT tried 1 of the lowest paths, and a lower one may exist. Moves between sites and conformers are taken to be faster than the step. One calculator jumped between all these structures, which is the likely cause of any warning on its trajectory's energy.", "known_errors": ["Against 15 barriers of small molecules on Ru, Rh, Ir and NiAl, derived from measurements (three are those of functionals that match molecular beams, one of them RPBE), the mean absolute error was 0.41 eV (46% of the mean size) in rev-vdW-DF2, 0.50 (55%) in r²SCAN+rVV10, 0.35 (39%) in optB88-vdW and 0.16 (18%) in RPBE. On average rev-vdW-DF2 put the 7 from the gas 0.56 eV (77%) too low, the 5 splittings on the surface 0.29 eV (31%) too low and the 3 recombinations 0.28 eV (22%) too high. In rev-vdW-DF2, 29 differences between them of over 0.2 eV (0.87 on average) were 58% off, and 86% had the right sign. So rev-vdW-DF2 missed our pass mark (0.2 eV and 25%, with differences under 50% off and 85% right in sign). RPBE met it. Trends between faces are barely tested. No measured case had a halogen, a precursor or a large ligand, or was on Mo or a silicide.", "In all 26 whole reactions that were checked against tabulated enthalpies (of metal halides, carbonyls and RuO₄), all four methods put the way from the gaseous precursor to the film too far uphill, by a mean 1.6 to 1.9 eV a molecule (47% to 57% of the mean size). Their spread doesn't show this error, and how it's shared among the steps is unknown.", "A random 162 steps were searched again on PET-MAD alone, about three times as hard and from another seed. In rev-vdW-DF2 its top was over 0.1 eV lower (about 14% of a typical barrier) in 24, and that much higher in 11. Only 10 of the lower ones were converged saddles that lead to the products, and those were at most 0.5 eV lower.", "As a test of the program alone, VASP made r²SCAN+rVV10 single points on the same structures for 1099 steps of smaller fragments without spin. Its barriers differed from our DFT code's by a mean 0.004 eV (0.6% of their mean size), and by at most 0.03."], "outcome": "The top is a saddle that was converged on DFT's forces, with a negative curvature along its mode. DFT relaxations from its two sides gave the structures before and after it. Those could stop at 0.05 eV/Å, so either may be a shelf and no true minimum. It's the highest point of a path of several stages, not all of which DFT followed.", "top_above_the_reactants_eV": {"r²SCAN+rVV10": 2.34, "optB88-vdW": 2.26, "RPBE": 2.79}, "reaction_energy_eV": {"rev-vdW-DF2": 1.04, "r²SCAN+rVV10": 1.19, "optB88-vdW": 1.06, "RPBE": 1.42, "range": "0.38 eV, 32% of their mean size (0.15 eV without RPBE)", "signs": "agree"}, "rates": {"about": "By transition-state theory, at kT/h over the highest in free energy of the top and the two sides, with no tunnelling, diffusion or count of equivalent paths. Where two fragments meet, a constant is per site, and is to be multiplied by both coverages. The adsorbate's atoms vibrate harmonically on a rigid slab, with imaginary modes and those under 50 cm⁻¹ raised to that, which understates the entropy of what is loosely bound.", "°C": [200, 300, 400], "forward": {"rev-vdW-DF2_zero_point_change_to_the_top_eV": -0.11, "rev-vdW-DF2_prefactor_over_the_top_at_300_°C_per_s": "1.1e+12", "log10_rate_constant_per_s": {"rev-vdW-DF2": [-10.5, -6.5, -3.7], "r²SCAN+rVV10": [-11.7, -7.5, -4.6], "optB88-vdW": [-10.9, -6.8, -4.0], "RPBE": [-16.5, -11.5, -8.0], "range": [6.0, 5.0, 4.3], "range_without_RPBE": [1.2, 1.0, 0.9]}}, "backward": {"rev-vdW-DF2_zero_point_change_to_the_top_eV": -0.07, "rev-vdW-DF2_prefactor_over_the_top_at_300_°C_per_s": "4.7e+12", "log10_rate_constant_per_s": {"rev-vdW-DF2": [0.8, 2.9, 4.4], "r²SCAN+rVV10": [1.2, 3.2, 4.7], "optB88-vdW": [0.6, 2.8, 4.3], "RPBE": [-1.1, 1.3, 3.0], "range": [2.3, 1.9, 1.7], "range_without_RPBE": [0.6, 0.4, 0.4]}}}, "in_rev-vdW-DF2": {"apart": {"Ir(EtCp)*": "Ir to 2 Al and 2 Ir", "Ir*": "Ir to 2 Al and 2 Ir", "(EtCp)*": "C to 1 Ir (×3)"}, "along_the_path": {"before": {"eV_against_the_top_on_the_structures_mesh": -0.89, "parting_Ir1–C14_Å": 2.06, "bonded": "Ir to 2 Al and 1 Ir; C to 1 Al (×2); C to 1 Ir (×2)"}, "top": {"eV_against_the_top_on_the_structures_mesh": 0.0, "parting_Ir1–C14_Å": 2.64, "bonded": "Ir to 2 Al and 2 Ir; C to 1 Al (×2); C to 1 Ir (×2)"}, "after": {"eV_against_the_top_on_the_structures_mesh": -0.06, "parting_Ir1–C14_Å": 2.94, "bonded": "Ir to 2 Al and 2 Ir; C to 1 Al; C to 1 Al and 1 Ir (×2); C to 1 Ir"}}, "at_the_top": {"bonds_to_the_slab_Å": {"Ir1–Al(s)": [2.31, 2.35], "Ir1–Ir(s)": [2.68, 2.69], "C10–Al(s)": [2.49], "C12–Ir(s)": [2.41], "C14–Al(s)": [2.38], "C16–Ir(s)": [2.3]}, "own_bonds_Å": {"C2–C6": 1.52, "C6–C9": 1.49, "C9–C10": 1.38, "C10–C12": 1.47, "C12–C14": 1.51, "C9–C16": 1.47, "C14–C16": 1.44}, "bader_charge_e": -1.6, "bader_charges_e": {"Ir1": -1.11, "C2": 0.03, "C6": 0.04, "C9": -0.06, "C10": -0.18, "C12": -0.2, "C14": -0.24, "C16": -0.1}, "work_function_eV": {"clean": 5.22, "with_it": 4.23}, "d_band_centre_of_the_bonded_atoms_when_clean_eV": -1.69, "largest_move_of_a_slab_atom_Å": 0.35, "wavenumbers_cm-1": "142i 59 72 84 115 119 145 147 167 196 230 290 311 406 529 562 604 672 739 747 783 820 842 884 894 975 996 1044 1050 1098 1140 1194 1217 1231 1262 1306 1346 1365 1385 1437 1445 1500 2571 2767 2912 2925 2984 3017 3024 3075 3105", "structure_Å": "Ir1 0.00 0.00 1.43; C2 -4.47 -5.49 3.56; H3 -3.75 -5.51 4.40; H4 -5.43 -5.89 3.91; H5 -4.10 -6.17 2.78; C6 -4.65 -4.07 3.03; H7 -5.06 -3.41 3.82; H8 -5.42 -4.06 2.23; C9 -3.41 -3.43 2.49; C10 -2.17 -4.01 2.32; H11 -1.93 -5.06 2.51; C12 -1.17 -3.03 1.86; H13 -0.19 -3.02 2.36; C14 -1.93 -1.73 1.89; H15 -1.54 -0.83 2.44; C16 -3.32 -2.00 2.15; H17 -3.96 -1.28 2.67; Al(s) 1.05 1.45 -0.02; Al(s) -0.92 -1.37 -0.24; Ir(s) 1.74 -1.25 -0.19; Ir(s) -1.74 1.22 -0.20; Al(s) -2.70 -3.87 -0.11; Ir(s) -0.07 -3.77 -0.15; Ir(s) -3.49 -1.36 -0.05"}}, "run_times": ["a search for a fragment's poses with the learned potential PET-MAD (81 atoms): 349 s on 16 vCPUs (AMD EPYC).", "a search for a step's saddles with the learned potential PET-MAD (81 atoms): 2,784 s on 16 vCPUs (AMD EPYC).", "rev-vdW-DF2 search for a saddle and its ends in our DFT code, with the learned potential PET-MAD choosing the steps (81 atoms): 888 s on 16 vCPUs (Intel Xeon).", "rev-vdW-DF2 relaxation of a slab in our DFT code (64 atoms): 18 s on 16 vCPUs (AMD EPYC).", "rev-vdW-DF2 single point on a slab in our DFT code, with a search for lower electronic states, 3 runs (64 to 81 atoms): 13 to 671 s each on 16 vCPUs (AMD EPYC, Intel Xeon).", "r²SCAN+rVV10 single point on a slab in our DFT code, with a search for lower electronic states, 2 runs (64 to 81 atoms): 79 to 175 s each on 16 vCPUs (AMD EPYC, Intel Xeon).", "optB88-vdW single point on a slab in our DFT code, with a search for lower electronic states, 2 runs (64 to 81 atoms): 30 to 94 s each on 16 vCPUs (AMD EPYC, Intel Xeon).", "RPBE single point on a slab in our DFT code, with a search for lower electronic states, 2 runs (64 to 81 atoms): 19 to 26 s each on 16 vCPUs (AMD EPYC).", "searches for saddles and their ends with a learned potential, and not DFT (81 atoms): 19 s on one shared H100.", "rev-vdW-DF2 force constants of an adsorbate by finite differences in our DFT code, 3 runs (81 atoms): 418 to 1,094 s each on 16 vCPUs (AMD EPYC, Intel Xeon)."]}